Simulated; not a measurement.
{"formula": "SrCa5S6", "space_group": "C2/m", "property": "point defect", "of": {"defect": "Sr on Ca's site", "site": ["Ca", "4g", 0, 0.3331, 0]}, "method": {"name": "r²SCAN supercell at one k-point, searched from several starting structures in PBEsol, corrected for its size, and set against HSE06's band edges", "program": "VASP 6.6.1, with our DFT code for the band edges and the permittivity, and pydefect 0.10.1 for the correction"}, "notes": ["Charges from +2 to −2 were calculated, in a supercell of 48 atoms whose images lie 10.8 Å apart. There, at one mean-value k-point, away from Γ, VASP relaxed 19 defect structures with PBEsol, and then, with r²SCAN, the best at each charge that the defect held. A relaxation stops, often at its first step in the second functional, once it is predicted to gain under 4 meV more in the first or 8 meV in the second, and that gain is counted. One that runs out of steps may have up to 50 meV left. The size correction (after Kumagai and Oba) uses a static permittivity of 11.0. Of three sites it is on the one that is lowest at a charge of 0, by 0.04 and 0.04 eV in PBEsol. Its other charges were started only there, and on another site its levels may differ.", "An electron that might trap itself beside it wasn't sought. Only the nearest neighbours are listed, so longer bonds may be left out. HSE06 often makes so wide a gap too narrow, by a few tenths of an eV or, in the widest, by over 2 eV, so levels may lie further from one edge or both than is given, and one just inside the true gap may be missed. The edges' error also passes into the formation energies of charged states, and of those with a shallow or localised carrier.", "The remaining notes are on the crystal's structure and ground state.", "The gap in r²SCAN is typically 20 to 30% too narrow, by our tests."], "caution": "Some of these results are doubtful; see the notes after them.", "structure": {"cell": {"a": 7.053, "b": 12.215, "c": 7.05, "beta": 109.49}, "sites": [["Sr", "2a", 0, 0, 0], ["Ca", "2d", 0, 0.5, 0.5], ["Ca", "4g", 0, 0.3331, 0], ["Ca", "4h", 0, 0.1664, 0.5], ["S", "4i", 0.2561, 0, 0.7447], ["S", "8j", 0.2446, 0.3294, 0.746]], "relaxed_in": "r²SCAN", "starting_structure": "a calculated one from the Alexandria database"}, "values": {"host_band_gap_eV": 3.42, "stable_charges": [0], "transition_levels": [], "formation_energy_with_fermi_level_at_valence_band_top_eV": {"0": 0.09}, "formation_energy_with_fermi_level_in_mid_gap_eV": 0.09, "growth_for_these_energies": {"favours_the_defect": "most", "chemical_potentials_from_elements_at_0_K_eV": {"Sr": -0.01, "Ca": 0.0}, "in_equilibrium_with": ["the phases into which the crystal would decompose, in its place", "solid CaS from the Materials Project", "solid SrS from the Materials Project"]}}, "ground_state": {"method": "r²SCAN", "program": "our DFT code", "energy_above_hull_meV_per_atom": 10, "magnetic_order": "none"}, "notes_on_the_results": {"notes": ["Aligned by the mean electrostatic potential, HSE06's valence-band top lies 0.40 eV below r²SCAN's, and its conduction-band bottom 0.20 eV above r²SCAN's, whose gap is 2.82 eV with the supercell's settings. Unless it is said below, a deep level stays put while those edges move, so its depth changes by that edge's shift.", "The defect is neutral at every Fermi level, with no level in the gap.", "At a charge of 0, it has 6 S at 2.95 Å, where Ca had 6 S at 2.87 Å.", "These energies put the crystal 10 meV per atom above its competing phases of other formulas, which is within the functional's error, so it is taken as level with them, which narrows the chemical potentials' range or fixes them.", "With the Fermi level at the valence-band top, the formation energy is 1.30 eV at a charge of +2. By these runs that charge is never stable, and in a larger cell the defect may not keep it."], "on_the_method": {"known_error": "This sort of defect wasn't checked systematically, but donors' levels deeper than 0.1 eV were 0.4 eV from measured ones on average, and anion vacancies' 0.6 eV; formation energies were 0.5 eV off for Schottky and Frenkel pairs, nearly all in halides, and a like calculation of neutral oxygen vacancies was 0.8 eV off."}}, "run_times": {"this_property": ["Our DFT code, r²SCAN single point (12 atoms, 36 k-points): 7 s on 4 vCPUs (AMD EPYC).", "Our DFT code, HSE06 single point with band energies (12 atoms, 36 k-points, bands at 1 k-point): 30 s on 16 vCPUs (AMD EPYC).", "Our DFT code, r²SCAN single point with band energies (12 atoms, 4×4×4 k-mesh, bands at 4 k-points): 8 s on 4 vCPUs (AMD EPYC).", "Our DFT code, r²SCAN DFPT Γ-point phonons, permittivity and Born charges with their ground state (12 atoms, 36 k-points, further k-points of its own for the field's response): 26 s on 16 vCPUs (AMD EPYC).", "pydefect, finite-size charge corrections, 15 runs: 2 to 4 s each on 4 vCPUs, summing to 50 s.", "Its runs, timed or not, include those on the perfect crystal, and any on an element, but not those behind its hull of competing phases."]}}